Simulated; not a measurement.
{"formula": "AgCuAl2S4", "space_group": "I-42m", "property": "point defect", "of": {"defect": "S vacancy"}, "method": {"name": "r²SCAN supercell at one k-point, searched from several starting structures in PBEsol, corrected for its size, and set against HSE06's band edges", "program": "VASP 6.6.1, with our DFT code for the band edges and the permittivity, and pydefect 0.10.1 for the correction", "known_error": "Seven anion vacancies' levels were 0.6 eV from measured ones on average; formation energies were 0.5 eV off for Schottky and Frenkel pairs, nearly all in halides, and a like calculation of neutral oxygen vacancies was 0.8 eV off."}, "notes": ["Charges from +2 to −2 were calculated, in a supercell of 48 atoms whose images lie 10.1 Å apart. There, at one mean-value k-point, away from Γ, VASP relaxed 13 defect structures with PBEsol, and then, with r²SCAN, the best at each charge that the defect held. A relaxation stops, often at its first step in the second functional, once it is predicted to gain under 4 meV more in the first or 8 meV in the second, and that gain is counted. One that runs out of steps may have up to 50 meV left. The size correction (after Kumagai and Oba) uses a static permittivity of 7.4 to 7.9 by axis.", "The remaining notes are on the crystal's structure and ground state.", "r²SCAN puts Cu's and Ag's filled d levels too high, so such a compound's gap is typically 0.6 to 1.1 eV too narrow, and can close."], "caution": "Some of these results are doubtful; see the notes after them.", "values": {"host_band_gap_eV": 2.58, "stable_charges": [2, 0, -1, -2], "transition_levels": [{"charges": "+2/0", "above_valence_band_eV": 0.35, "below_conduction_band_eV": 2.23}, {"charges": "0/-1", "above_valence_band_eV": 1.74, "below_conduction_band_eV": 0.84}, {"charges": "-1/-2", "above_valence_band_eV": 2.51, "below_conduction_band_eV": 0.06}], "formation_energy_with_fermi_level_at_valence_band_top_eV": {"+2": 1.41, "0": 2.1, "-1": 3.84, "-2": 6.36}, "formation_energy_with_fermi_level_in_mid_gap_eV": 2.1, "growth_for_these_energies": {"favours_the_defect": "most", "chemical_potentials_from_elements_at_0_K_eV": {"S": -1.0}, "in_equilibrium_with": ["the phases into which the crystal would decompose, in its place", "elemental Ag", "solid AgAlS₂ from the Materials Project", "solid CuAlS₂ from the Materials Project", "solid CuAl₅S₈ from the Materials Project"]}, "opposite_growth": {"chemical_potentials_from_elements_at_0_K_eV": {"S": 0.0}, "in_equilibrium_with": ["the phases into which the crystal would decompose, in its place", "elemental S"], "adds_to_formation_energy_eV": 1.0}, "unpaired_electrons": {"+2": 0, "0": 0, "-1": 1, "-2": 0}, "capture_of_a_carrier": {"charge_before": -1, "captures": "hole", "zero_phonon_line_eV": 1.74, "relaxation_energy_eV": 0.32, "mean_phonon_energy_meV": 32, "huang_rhys_factor": null, "classical_barrier_to_nonradiative_capture_eV": 1.55, "emission_peak_if_radiative_eV": 1.42, "emission_width_at_300_K_eV": 0.32}}, "structure": {"cell": {"a": 5.307, "c": 11.192}, "sites": [["Ag", "2a", 0, 0, 0], ["Cu", "2b", 0, 0, 0.5], ["Al", "4d", 0, 0.5, 0.25], ["S", "8i", 0.2329, 0.2329, 0.3651]], "relaxed_in": "r²SCAN", "starting_structure": "a calculated one from the Alexandria database"}, "ground_state": {"method": "r²SCAN", "program": "our DFT code", "energy_above_hull_meV_per_atom": 39, "magnetic_order": "none"}, "notes_on_the_results": {"notes": ["Aligned by the mean electrostatic potential, HSE06's valence-band top lies 0.71 eV below r²SCAN's, and its conduction-band bottom 0.04 eV above r²SCAN's, whose gap is 1.82 eV with the supercell's settings. Unless it is said below, a deep level stays put while those edges move, so its depth changes by that edge's shift.", "The level (+2/0) takes more than one electron at once (negative U), and there the charge +1 lies 1.10 eV higher.", "At a charge of +2, its 2 nearest Al (at first 2.28 Å away) move about 0.9 Å outwards, its nearest Cu (at first 2.31 Å away) moves about 0.65 Å outwards, and its nearest Ag (at first 2.51 Å away) moves about 0.55 Å outwards. At a charge of 0, one Ag atom nearby moves 1.2 Å towards the site, and then has 1 Cu at 2.62 Å, 2 Al at 2.71 Å and 3 S at 2.77 to 3.01 Å. At a charge of −1, with one unpaired electron and 60% of the atoms' spin on one Cu, two Al and one Ag, one Cu atom nearby moves 1.5 Å towards the site, and then has 1 S at 2.25 Å, 1 Ag at 2.44 Å and 2 Al at 2.53 Å. At a charge of −2, one Cu atom nearby moves 1.5 Å towards the site, and then has 1 S at 2.24 Å, 1 Ag at 2.41 Å and 2 Al at 2.47 Å.", "These energies put the crystal 39 meV per atom above its competing phases of other formulas, so it is taken as level with them, which narrows the chemical potentials' range or fixes them.", "At a charge of −1 the defect can capture a hole from the valence-band top, which frees 1.74 eV. The atoms then move, by 10.2 amu^½ Å in mass-weighted distance, and give 0.32 eV to phonons, so the emission peaks at 1.42 eV. Of that relaxation, 0.08 eV is the correction for the cell's size, mostly for the ions' polarisation beyond it. The motion and its forces are only those within the cell. By the forces that set off that motion, the phonons' mean energy is 32 meV, and so the Huang–Rhys factor is 10. That makes the band 0.24 eV wide at half its height in the cold, and 0.32 eV at 300 K. The two states' parabolas cross 1.5 eV up, which is the classical barrier to capture without light. Any error in HSE06's gap passes into these energies. Stiff modes rule the phonons' mean energy, and far softer ones the atoms' motion, so that Huang–Rhys factor can't be trusted. In our tests in GaN, this method's emission peaks were 0.15 to 0.9 eV too low.", "That near the conduction-band bottom, and at so high a charge, (−1/−2) may not lie in the gap at all, given the error of the correction for the cell's size.", "With the Fermi level at the valence-band top, the formation energy is 2.86 eV at a charge of +1. By these runs that charge is never stable.", "The level (+2/0) lies inside r²SCAN's own valence band, and would leave the gap if it moved with that edge to HSE06's. Only the nearest neighbours are listed, so longer bonds may be left out. HSE06 often makes so wide a gap too narrow, by a few tenths of an eV or, in the widest, by over 2 eV, so levels may lie further from one edge or both than is given, and one just inside the true gap may be missed. The edges' error also passes into the formation energies of charged states, and of those with a shallow or localised carrier."]}, "run_times": {"this_property": ["Our DFT code, r²SCAN single point (8 atoms, 75 k-points): 5 s on 4 vCPUs (Intel Xeon 6975P-C).", "Our DFT code, HSE06 single point with band energies (8 atoms, 75 k-points, bands at 2 k-points): 33 s on 16 vCPUs (AMD EPYC).", "Our DFT code, r²SCAN single point with band energies (8 atoms, 147 k-points, bands at 4 k-points): 4 s on 4 vCPUs (Intel Xeon 6975P-C).", "Our DFT code, r²SCAN DFPT Γ-point phonons, permittivity and Born charges with their ground state (8 atoms, 5×5×5 k-mesh, further k-points of its own for the field's response): 32 s on 16 vCPUs (AMD EPYC).", "pydefect, finite-size charge corrections, 15 runs: 2 to 4 s each on 4 vCPUs, summing to 36 s.", "Its runs, timed or not, include those on the perfect crystal, and any on an element, but not those behind its hull of competing phases."]}}